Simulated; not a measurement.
{"formula": "CsRbCdSn", "space_group": "P2_1/m", "property": "effective masses", "method": {"name": "r²SCAN without spin–orbit coupling or phonons, as the bare bands' conductivity masses, averaged over each edge's carriers at 300 K", "program": "The DFT code and BoltzTraP2 26.3.1", "known_error": "In our tests against HSE06 with spin–orbit coupling, r²SCAN's mean masses were 8% off for the electrons of 12 semiconductors and 13% off for the holes of nine, which were mostly too light."}, "notes": ["A carrier's mass is the harmonic mean over directions.", "The distance to the next band is the least at one k-point, among the states within 0.1 eV of the edge.", "Coordinates of k are in the reciprocal axes of the conventional cell."], "caution": "Some of these results are doubtful; see the notes after them.", "values": {"electron_mass_mₑ": 0.62, "electron_masses_by_direction_mₑ": {"along b": 0.44, "at 8° from [10−1]": 0.62, "at 3° from [101]": 1.1}, "electron_density_of_states_mass_mₑ": 0.64, "effective_density_of_conduction_states_at_300_K_per_cm3": 1.3e+19, "conduction_bottom_at": "Γ", "distance_to_the_next_conduction_band_eV": 0.59, "hole_mass_mₑ": 2.1, "hole_masses_by_direction_mₑ": {"at 13° from [10−1]": 1.4, "along b": 2.9, "at 18° from [101]": 3.1}, "hole_density_of_states_mass_mₑ": 4.9, "effective_density_of_valence_states_at_300_K_per_cm3": 2.7e+20, "valence_top_at": "near k = (0.29, 0, −0.54)", "distance_to_the_next_valence_band_eV": 0.29}, "structure": {"cell": {"a": 7.102, "b": 6.832, "c": 7.635, "beta": 106.88}, "sites": [["Cs", "2e", 0.4587, 0.25, 0.82], ["Rb", "2e", 0.8057, 0.25, 0.4934], ["Cd", "2a", 0, 0, 0], ["Sn", "2e", 0.2301, 0.25, 0.2619]], "relaxed_in": "r²SCAN", "starting_structure": "a calculated one from the Open Quantum Materials Database"}, "ground_state": {"method": "r²SCAN", "program": "dft", "energy_above_hull_meV_per_atom": 0, "magnetic_order": "none"}, "notes_on_the_results": {"notes": ["The valence band comes within 0.02 eV of its top at Γ too.", "HSE06 puts a band edge in another valley, so the masses may differ from these.", "The remaining notes are on the crystal's structure and ground state.", "In r²SCAN, a gap as narrow as this crystal's is often half the real one, or less."]}, "run_times": {"this_property": ["r²SCAN single point with band energies, 3 runs (8 atoms, 72 k-points): from 17 s (bands at 48 k-points) to 17 s (bands at 1 k-point) on 4 vCPUs, summing to 51 s.", "r²SCAN single point with band energies, 4 runs (8 atoms, 72 k-points): from 9 s (bands at 261 k-points) to 19 s (bands at 320 k-points) on 16 vCPUs, summing to 47 s.", "BoltzTraP2, band interpolation and Boltzmann transport (8 atoms, 5 bands, 601 irreducible k-points): 20 s on 4 vCPUs (AMD EPYC).", "Together these used 17 vCPU-minutes."]}}